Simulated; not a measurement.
{"material": "amorphous La₁O₀.₉₁N₀.₃₉ on InSb", "family": "amorphous insulators on silicon, germanium and other cubic channels", "design": {"channel": "InSb", "host": "La", "guest": "La", "share": 0.1, "nitrogen": 0.3}, "what": "one periodic stack of amorphous La₁O₀.₉₁N₀.₃₉ and InSb(001), with two interfaces", "formula": "In48La71N31O72Sb40", "method": "A stack is periodic, with two abrupt interfaces on InSb(001), and has no native oxide, interlayer, hydrogen or fixed charge. Both of the channel's faces end in In. The insulator has just enough extra anions to take the electrons of the faces' cut bonds. The insulator was melted and quenched between the faces by the learned potential PET-MAD, with every mass set to 25 u, under restraints that keep the channel whole, its back bonds free of anions, the anions apart and the film unpolarised. Then r²SCAN relaxed it for up to about eight steps at one k-point, with the channel's inner planes held, and lined up the two sides by the potentials at their atoms. The insulator's edges are medians over 6 cells of the glass alone, which PET-MAD quenched and r²SCAN relaxed. They are from PBE0 with 1/ε∞ of exact exchange, in one snapshot of PET-MAD's zero-point and 300 K vibrations. The channel's edges are HSE06's at r²SCAN's lattice, with the valence edge raised as spin–orbit coupling raises r²SCAN's. The code is our DFT code, but for the channel's lattice and spin–orbit shift and the glass's ε∞, which are VASP's.", "check_against_measurements": {"summary": "This method failed its check, against internal photoemission from one group on 12 channels and photoemission from seven groups on silicon. Between channels, a change in the insulator's conduction edge over the channel's valence edge was 0.68 eV off (root mean square), where 0.5 was allowed and predicting no change gives 0.70. A change of insulator was 0.69 eV off for electrons, against 0.64, and 0.87 for holes, against 0.92. Without silica, both were about twice as far off as predicting no change. Against internal photoemission, the conduction edges of insulators other than silica lay 0.5 eV too low on silicon, on average, and 0.5 eV too high on germanium. Barriers for holes were 0.7 eV too high on average, and Al₂O₃'s and HfO₂'s on silicon 0.9 to 2.3 eV too high. Nine of the alloy channels weren't compared, SiGe among them. The channel's gap, which the barrier for electrons subtracts, is unchecked, as are the density, the permittivity and the bonds.", "properties": {}}, "caveats": ["The potential feels no long-range field, and it sets where the ions near the interface end up, and so the interface's dipole. Melting eight pairs again in r²SCAN moved their mean barriers by up to 0.7 eV, and the standard errors leave that out.", "A stack has a gap if r²SCAN gives it over 0.3 eV at its one k-point. The others are averaged in, and the mean is unsound if they are the majority.", "By our own rule, a cell is partly crystallised if its cations' strongest Bragg peak is over half a perfect crystal's. Glassy ones have 0.15 to 0.4 of it, and some lie between.", "The hybrid's gaps of these glasses can miss those of real films by about 2 eV either way. Silica's is 9.9 eV against a measured 8.9 (Afanas'ev and Stesmans, 2000)."], "caution": "Some of these results are doubtful; see the notes after them.", "this_stack": {"electron_barrier_ev": 2.21, "hole_barrier_ev": 0.572, "r2scan_gap_at_one_k_point_ev": 0.283}, "mean_of_all_stacks": {"electron_barrier_ev": 2.077, "hole_barrier_ev": 0.706, "percent_with_a_gap": 60.0}, "partly_crystallised": false, "strongest_bragg_peak_of_the_cations": 0.3, "mean_atom_of_the_channel_faces": {"bonds_to_insulator_anions": 1.812, "bonds_to_insulator_cations": 0.062, "bonds_along_the_face": 0.25, "share_with_under_four_bonds": 0.0}, "largest_force_left_ev_angstrom": 0.343, "quench_ps": 13.8, "structure_from_learned_potential": {"lattice_angstrom": [[13.113, 0.0, 0.0], [0.0, 13.113, 0.0], [0.0, 0.0, 37.988]], "sites_fractional": [["In", 0.9834, 0.9764, 0.428], ["In", 0.2661, 0.2811, 0.4378], ["In", 0.9681, 0.4632, 0.4321], ["In", 0.2689, 0.7809, 0.4344], ["In", 0.4582, 0.9763, 0.4347], ["In", 0.7566, 0.2312, 0.4495], ["In", 0.4766, 0.4582, 0.4267], ["In", 0.7607, 0.7984, 0.4348], ["Sb", 0.1223, 0.3719, 0.3899], ["Sb", 0.3633, 0.1286, 0.392], ["Sb", 0.127, 0.8681, 0.3877], ["Sb", 0.3702, 0.6242, 0.392], ["Sb", 0.6331, 0.3491, 0.3921], ["Sb", 0.875, 0.1298, 0.3914], ["Sb", 0.6168, 0.8891, 0.3901], ["Sb", 0.8573, 0.6249, 0.3956], ["In", 0.9995, 0.2457, 0.345], ["In", 0.2495, 0.0019, 0.3452], ["In", 0.9922, 0.7407, 0.3465], ["In", 0.2481, 0.5012, 0.3458], ["In", 0.4979, 0.2443, 0.3462], ["In", 0.7534, 0.0058, 0.3455], ["In", 0.4984, 0.7478, 0.3466], ["In", 0.7402, 0.4918, 0.3473], ["Sb", 0.125, 0.125, 0.302], ["Sb", 0.375, 0.375, 0.302], ["Sb", 0.125, 0.625, 0.302], ["Sb", 0.375, 0.875, 0.302], ["Sb", 0.625, 0.125, 0.302], ["Sb", 0.875, 0.375, 0.302], ["Sb", 0.625, 0.625, 0.302], ["Sb", 0.875, 0.875, 0.302], ["In", 0.0, 0.0, 0.2589], ["In", 0.25, 0.25, 0.2589], ["In", 0.0, 0.5, 0.2589], ["In", 0.25, 0.75, 0.2589], ["In", 0.5, 0.0, 0.2589], ["In", 0.75, 0.25, 0.2589], ["In", 0.5, 0.5, 0.2589], ["In", 0.75, 0.75, 0.2589], ["Sb", 0.125, 0.375, 0.2157], ["Sb", 0.375, 0.125, 0.2157], ["Sb", 0.125, 0.875, 0.2157], ["Sb", 0.375, 0.625, 0.2157], ["Sb", 0.625, 0.375, 0.2157], ["Sb", 0.875, 0.125, 0.2157], ["Sb", 0.625, 0.875, 0.2157], ["Sb", 0.875, 0.625, 0.2157], ["In", 0.0, 0.25, 0.1726], ["In", 0.25, 0.0, 0.1726], ["In", 0.0, 0.75, 0.1726], ["In", 0.25, 0.5, 0.1726], ["In", 0.5, 0.25, 0.1726], ["In", 0.75, 0.0, 0.1726], ["In", 0.5, 0.75, 0.1726], ["In", 0.75, 0.5, 0.1726], ["Sb", 0.125, 0.125, 0.1294], ["Sb", 0.375, 0.375, 0.1294], ["Sb", 0.125, 0.625, 0.1294], ["Sb", 0.375, 0.875, 0.1294], ["Sb", 0.625, 0.125, 0.1294], ["Sb", 0.875, 0.375, 0.1294], ["Sb", 0.625, 0.625, 0.1294], ["Sb", 0.875, 0.875, 0.1294], ["In", 0.0003, 0.9975, 0.0873], ["In", 0.2483, 0.2542, 0.0841], ["In", 0.9966, 0.504, 0.0846], ["In", 0.2612, 0.7464, 0.0852], ["In", 0.4992, 0.9974, 0.0854], ["In", 0.7597, 0.245, 0.0858], ["In", 0.5038, 0.4945, 0.0851], ["In", 0.7535, 0.7502, 0.0844], ["Sb", 0.1314, 0.3966, 0.0378], ["Sb", 0.3774, 0.1249, 0.04], ["Sb", 0.1442, 0.891, 0.0456], ["Sb", 0.3947, 0.6302, 0.0386], ["Sb", 0.6402, 0.3753, 0.0409], ["Sb", 0.882, 0.1181, 0.0421], ["Sb", 0.6306, 0.8798, 0.0378], ["Sb", 0.8904, 0.6409, 0.0359], ["In", 0.0295, 0.2343, 0.0024], ["In", 0.2046, 0.0378, 0.9934], ["In", 0.0523, 0.7653, 0.9972], ["In", 0.2393, 0.5565, 0.9943], ["In", 0.5563, 0.2072, 0.0029], ["In", 0.7191, 0.0428, 0.9953], ["In", 0.5507, 0.719, 0.9928], ["In", 0.7249, 0.5411, 0.0016], ["O", 0.0092, 0.4364, 0.8254], ["O", 0.5061, 0.043, 0.9242], ["La", 0.898, 0.5021, 0.6185], ["La", 0.1526, 0.496, 0.6964], ["O", 0.3242, 0.4354, 0.5911], ["La", 0.2202, 0.5946, 0.5886], ["N", 0.4792, 0.4318, 0.7084], ["La", 0.4891, 0.7444, 0.8253], ["O", 0.546, 0.8661, 0.7808], ["O", 0.7658, 0.9182, 0.5441], ["O", 0.3818, 0.6308, 0.5051], ["O", 0.1926, 0.4937, 0.5312], ["La", 0.0641, 0.7334, 0.6669], ["La", 0.7492, 0.7981, 0.8567], ["O", 0.301, 0.5754, 0.7288], ["O", 0.6353, 0.6622, 0.8472], ["O", 0.8729, 0.3666, 0.463], ["La", 0.1355, 0.8526, 0.9198], ["La", 0.2607, 0.9631, 0.6824], ["La", 0.1965, 0.1316, 0.8906], ["N", 0.1541, 0.6747, 0.9666], ["La", 0.2508, 0.7415, 0.7478], ["La", 0.2452, 0.5463, 0.479], ["La", 0.5168, 0.0659, 0.6605], ["O", 0.4318, 0.2397, 0.6446], ["N", 0.0328, 0.5852, 0.5858], ["O", 0.0222, 0.9578, 0.5779], ["La", 0.6985, 0.0543, 0.8974], ["O", 0.7575, 0.4855, 0.8484], ["N", 0.3741, 0.3829, 0.4624], ["O", 0.3956, 0.6753, 0.5823], ["La", 0.9791, 0.9951, 0.6462], ["N", 0.7456, 0.4819, 0.6681], ["La", 0.3457, 0.4341, 0.8766], ["O", 0.0213, 0.942, 0.8036], ["La", 0.6193, 0.0005, 0.8164], ["N", 0.7763, 0.9731, 0.9482], ["La", 0.6637, 0.6237, 0.6437], ["La", 0.6643, 0.3238, 0.8395], ["La", 0.0821, 0.2281, 0.6997], ["La", 0.4236, 0.2008, 0.8128], ["O", 0.3216, 0.7599, 0.8025], ["N", 0.3713, 0.8687, 0.464], ["La", 0.9498, 0.05, 0.8442], ["O", 0.5878, 0.1474, 0.8539], ["O", 0.3866, 0.0791, 0.7047], ["O", 0.5406, 0.1188, 0.7736], ["O", 0.0672, 0.4586, 0.7455], ["O", 0.7815, 0.6349, 0.5962], ["N", 0.622, 0.9335, 0.6283], ["La", 0.9137, 0.576, 0.8586], ["N", 0.3735, 0.0138, 0.8213], ["La", 0.746, 0.8867, 0.6725], ["O", 0.2704, 0.4972, 0.8234], ["La", 0.0804, 0.5351, 0.9332], ["O", 0.5359, 0.6409, 0.7726], ["O", 0.844, 0.1712, 0.8989], ["O", 0.9849, 0.2763, 0.649], ["O", 0.6169, 0.1062, 0.5471], ["N", 0.7993, 0.2589, 0.7257], ["La", 0.7202, 0.4878, 0.4834], ["O", 0.4693, 0.3304, 0.8504], ["La", 0.8529, 0.5884, 0.7084], ["O", 0.1454, 0.8809, 0.6455], ["O", 0.9924, 0.5585, 0.6708], ["O", 0.944, 0.7826, 0.5286], ["N", 0.3144, 0.2688, 0.9065], ["La", 0.3288, 0.8001, 0.5307], ["La", 0.3546, 0.6765, 0.9279], ["La", 0.4453, 0.9646, 0.9717], ["La", 0.4308, 0.4854, 0.7666], ["N", 0.9849, 0.8614, 0.9582], ["O", 0.3459, 0.3133, 0.771], ["O", 0.6801, 0.7898, 0.4829], ["O", 0.1866, 0.7801, 0.5715], ["La", 0.3916, 0.2693, 0.7105], ["La", 0.4798, 0.5223, 0.5666], ["O", 0.7192, 0.7147, 0.7001], ["N", 0.3744, 0.9786, 0.6242], ["O", 0.2794, 0.965, 0.9485], ["La", 0.2773, 0.2929, 0.6243], ["O", 0.8984, 0.8596, 0.4541], ["O", 0.4616, 0.8008, 0.955], ["N", 0.6588, 0.6333, 0.9633], ["O", 0.4023, 0.2219, 0.5348], ["La", 0.9495, 0.3104, 0.861], ["La", 0.9747, 0.7932, 0.779], ["O", 0.0526, 0.5375, 0.4723], ["N", 0.5684, 0.8833, 0.8591], ["O", 0.079, 0.6259, 0.8835], ["N", 0.0564, 0.9972, 0.8935], ["La", 0.4775, 0.8292, 0.6114], ["O", 0.0632, 0.2533, 0.7606], ["La", 0.6974, 0.5693, 0.7963], ["La", 0.4312, 0.0609, 0.561], ["La", 0.7112, 0.2811, 0.5582], ["La", 0.7607, 0.7126, 0.5404], ["La", 0.5266, 0.6897, 0.4791], ["N", 0.7972, 0.49, 0.7518], ["O", 0.5888, 0.5545, 0.451], ["La", 0.1956, 0.9778, 0.59], ["N", 0.196, 0.2069, 0.4804], ["O", 0.6422, 0.346, 0.505], ["O", 0.598, 0.4192, 0.7862], ["La", 0.8182, 0.2177, 0.6607], ["O", 0.1189, 0.7504, 0.8029], ["O", 0.2251, 0.6108, 0.6522], ["O", 0.0669, 0.7427, 0.7268], ["La", 0.9954, 0.7089, 0.477], ["N", 0.6479, 0.3549, 0.9034], ["La", 0.6667, 0.3897, 0.7226], ["La", 0.2155, 0.6605, 0.8425], ["O", 0.9283, 0.4383, 0.9083], ["O", 0.9129, 0.1456, 0.5301], ["O", 0.871, 0.3729, 0.5754], ["La", 0.0088, 0.7698, 0.5842], ["La", 0.9922, 0.226, 0.5824], ["N", 0.2776, 0.9846, 0.5357], ["La", 0.2307, 0.0311, 0.4807], ["N", 0.0572, 0.3136, 0.5313], ["O", 0.8308, 0.2659, 0.8198], ["La", 0.8214, 0.7954, 0.9544], ["N", 0.4486, 0.5781, 0.8898], ["O", 0.5907, 0.3818, 0.5796], ["La", 0.2865, 0.3042, 0.9643], ["La", 0.5541, 0.7699, 0.7252], ["N", 0.2291, 0.3304, 0.6836], ["La", 0.6152, 0.9535, 0.5097], ["La", 0.9504, 0.0579, 0.9429], ["La", 0.1542, 0.3811, 0.7888], ["La", 0.4983, 0.2322, 0.9068], ["La", 0.0015, 0.4806, 0.5326], ["N", 0.2868, 0.789, 0.8842], ["N", 0.2529, 0.4804, 0.9421], ["O", 0.8521, 0.5975, 0.5044], ["O", 0.6008, 0.9584, 0.709], ["O", 0.2391, 0.9324, 0.7555], ["La", 0.5743, 0.3459, 0.6384], ["O", 0.51, 0.7064, 0.6668], ["O", 0.5242, 0.5219, 0.6271], ["O", 0.1786, 0.7204, 0.4766], ["La", 0.4128, 0.9377, 0.8821], ["N", 0.9222, 0.8258, 0.6457], ["O", 0.0454, 0.0269, 0.477], ["O", 0.1814, 0.1901, 0.586], ["La", 0.7245, 0.033, 0.5915], ["O", 0.914, 0.2334, 0.965], ["O", 0.459, 0.266, 0.9651], ["N", 0.133, 0.1577, 0.9667], ["O", 0.3836, 0.8277, 0.7184], ["N", 0.3107, 0.0647, 0.8458], ["La", 0.0048, 0.2214, 0.4845], ["O", 0.6218, 0.6043, 0.5244], ["O", 0.5009, 0.0669, 0.4786], ["O", 0.0743, 0.1974, 0.854], ["La", 0.2023, 0.925, 0.8128], ["La", 0.9299, 0.9718, 0.5249], ["O", 0.8559, 0.7005, 0.8154], ["O", 0.8294, 0.7099, 0.9005], ["La", 0.9031, 0.3423, 0.7673], ["La", 0.4005, 0.5695, 0.6706], ["N", 0.782, 0.9775, 0.8491], ["O", 0.681, 0.2109, 0.6165], ["N", 0.4925, 0.8878, 0.5477], ["La", 0.6239, 0.5486, 0.898], ["N", 0.8201, 0.0466, 0.6825], ["La", 0.8038, 0.3244, 0.9337], ["La", 0.6962, 0.1124, 0.7307], ["O", 0.1274, 0.0757, 0.6774], ["La", 0.5024, 0.2441, 0.4887], ["La", 0.2356, 0.3037, 0.5334], ["O", 0.5995, 0.2127, 0.6936], ["La", 0.4213, 0.9782, 0.7556], ["O", 0.8797, 0.1076, 0.6098]]}, "structure_after_r2scan": {"lattice_angstrom": [[13.113, 0.0, 0.0], [0.0, 13.113, 0.0], [0.0, 0.0, 37.988]], "sites_fractional": [["In", 0.9791, 0.974, 0.4272], ["In", 0.2647, 0.2781, 0.4376], ["In", 0.9675, 0.4652, 0.4323], ["In", 0.27, 0.7767, 0.4336], ["In", 0.4553, 0.9746, 0.4325], ["In", 0.7483, 0.2388, 0.4533], ["In", 0.4728, 0.4566, 0.4267], ["In", 0.7595, 0.7912, 0.4341], ["Sb", 0.1185, 0.3699, 0.3895], ["Sb", 0.3611, 0.1273, 0.3901], ["Sb", 0.1266, 0.8683, 0.3873], ["Sb", 0.3686, 0.6209, 0.3905], ["Sb", 0.6293, 0.3497, 0.3916], ["Sb", 0.8701, 0.1287, 0.3918], ["Sb", 0.6177, 0.8875, 0.3892], ["Sb", 0.8581, 0.6231, 0.3939], ["In", 0.996, 0.2411, 0.3457], ["In", 0.247, 0.0005, 0.3448], ["In", 0.9926, 0.7403, 0.347], ["In", 0.2437, 0.4982, 0.3461], ["In", 0.4971, 0.243, 0.3463], ["In", 0.7532, 0.0055, 0.3458], ["In", 0.4993, 0.7466, 0.3471], ["In", 0.7376, 0.4906, 0.3477], ["Sb", 0.125, 0.125, 0.302], ["Sb", 0.375, 0.375, 0.302], ["Sb", 0.125, 0.625, 0.302], ["Sb", 0.375, 0.875, 0.302], ["Sb", 0.625, 0.125, 0.302], ["Sb", 0.875, 0.375, 0.302], ["Sb", 0.625, 0.625, 0.302], ["Sb", 0.875, 0.875, 0.302], ["In", 0.0, 0.0, 0.2589], ["In", 0.25, 0.25, 0.2589], ["In", 0.0, 0.5, 0.2589], ["In", 0.25, 0.75, 0.2589], ["In", 0.5, 0.0, 0.2589], ["In", 0.75, 0.25, 0.2589], ["In", 0.5, 0.5, 0.2589], ["In", 0.75, 0.75, 0.2589], ["Sb", 0.125, 0.375, 0.2157], ["Sb", 0.375, 0.125, 0.2157], ["Sb", 0.125, 0.875, 0.2157], ["Sb", 0.375, 0.625, 0.2157], ["Sb", 0.625, 0.375, 0.2157], ["Sb", 0.875, 0.125, 0.2157], ["Sb", 0.625, 0.875, 0.2157], ["Sb", 0.875, 0.625, 0.2157], ["In", 0.0, 0.25, 0.1726], ["In", 0.25, 0.0, 0.1726], ["In", 0.0, 0.75, 0.1726], ["In", 0.25, 0.5, 0.1726], ["In", 0.5, 0.25, 0.1726], ["In", 0.75, 0.0, 0.1726], ["In", 0.5, 0.75, 0.1726], ["In", 0.75, 0.5, 0.1726], ["Sb", 0.125, 0.125, 0.1294], ["Sb", 0.375, 0.375, 0.1294], ["Sb", 0.125, 0.625, 0.1294], ["Sb", 0.375, 0.875, 0.1294], ["Sb", 0.625, 0.125, 0.1294], ["Sb", 0.875, 0.375, 0.1294], ["Sb", 0.625, 0.625, 0.1294], ["Sb", 0.875, 0.875, 0.1294], ["In", 0.001, 0.9969, 0.087], ["In", 0.2479, 0.2552, 0.085], ["In", 0.9978, 0.5017, 0.0853], ["In", 0.2593, 0.7485, 0.0846], ["In", 0.4989, 0.9969, 0.0855], ["In", 0.7599, 0.2459, 0.0858], ["In", 0.5007, 0.4985, 0.0845], ["In", 0.7526, 0.7503, 0.0849], ["Sb", 0.1316, 0.3922, 0.0393], ["Sb", 0.3774, 0.1278, 0.0415], ["Sb", 0.1445, 0.8933, 0.0445], ["Sb", 0.3913, 0.6321, 0.0375], ["Sb", 0.6407, 0.3794, 0.0419], ["Sb", 0.8822, 0.1183, 0.0422], ["Sb", 0.6337, 0.8817, 0.0391], ["Sb", 0.8922, 0.641, 0.0388], ["In", 0.0324, 0.2303, 0.0022], ["In", 0.214, 0.0394, 0.9924], ["In", 0.0437, 0.7659, 0.9976], ["In", 0.234, 0.552, 0.9944], ["In", 0.5552, 0.2134, 0.0046], ["In", 0.7202, 0.0476, 0.9946], ["In", 0.5494, 0.7254, 0.9925], ["In", 0.7254, 0.548, 0.0039], ["O", 0.0044, 0.4432, 0.8293], ["O", 0.5128, 0.0471, 0.9252], ["La", 0.8957, 0.4996, 0.6195], ["La", 0.1483, 0.4981, 0.6976], ["O", 0.3272, 0.4445, 0.598], ["La", 0.2151, 0.5937, 0.5888], ["N", 0.4731, 0.4345, 0.7059], ["La", 0.4805, 0.7476, 0.8219], ["O", 0.5329, 0.8709, 0.7797], ["O", 0.7578, 0.9143, 0.5426], ["O", 0.3816, 0.6249, 0.5065], ["O", 0.1927, 0.486, 0.5318], ["La", 0.056, 0.7346, 0.6671], ["La", 0.7409, 0.802, 0.8549], ["O", 0.3001, 0.585, 0.7264], ["O", 0.6254, 0.6677, 0.8465], ["O", 0.8718, 0.3694, 0.4624], ["La", 0.12, 0.8389, 0.916], ["La", 0.2597, 0.9646, 0.6755], ["La", 0.194, 0.1333, 0.8931], ["N", 0.1435, 0.6687, 0.9698], ["La", 0.2442, 0.7477, 0.746], ["La", 0.2447, 0.5422, 0.48], ["La", 0.5187, 0.0704, 0.6605], ["O", 0.4217, 0.2424, 0.6436], ["N", 0.0274, 0.5828, 0.5847], ["O", 0.0123, 0.9599, 0.5765], ["La", 0.7029, 0.0668, 0.8965], ["O", 0.751, 0.491, 0.848], ["N", 0.3722, 0.3797, 0.4624], ["O", 0.3899, 0.6785, 0.5829], ["La", 0.9743, 0.994, 0.6453], ["N", 0.7464, 0.4933, 0.6686], ["La", 0.3455, 0.4332, 0.879], ["O", 0.0183, 0.9436, 0.805], ["La", 0.6132, 0.0048, 0.8154], ["N", 0.773, 0.9765, 0.9478], ["La", 0.6615, 0.6292, 0.6427], ["La", 0.6692, 0.3266, 0.8394], ["La", 0.075, 0.2278, 0.6983], ["La", 0.4318, 0.2184, 0.8107], ["O", 0.311, 0.7434, 0.8024], ["N", 0.3749, 0.8638, 0.4624], ["La", 0.9447, 0.0563, 0.8437], ["O", 0.5834, 0.1492, 0.8518], ["O", 0.3787, 0.0836, 0.7024], ["O", 0.5371, 0.1238, 0.7735], ["O", 0.0747, 0.4593, 0.7496], ["O", 0.7777, 0.6347, 0.595], ["N", 0.6158, 0.9381, 0.6278], ["La", 0.9093, 0.5791, 0.8564], ["N", 0.3655, 0.0263, 0.8206], ["La", 0.7413, 0.8882, 0.6718], ["O", 0.2622, 0.4884, 0.8274], ["La", 0.0739, 0.5376, 0.933], ["O", 0.5303, 0.6451, 0.7703], ["O", 0.8588, 0.1604, 0.8987], ["O", 0.976, 0.2756, 0.6477], ["O", 0.6093, 0.108, 0.5434], ["N", 0.7987, 0.263, 0.7257], ["La", 0.7185, 0.4937, 0.4828], ["O", 0.4732, 0.3355, 0.8532], ["La", 0.846, 0.595, 0.7087], ["O", 0.1338, 0.8798, 0.6417], ["O", 0.9886, 0.5589, 0.6724], ["O", 0.9411, 0.7825, 0.5286], ["N", 0.3146, 0.2642, 0.9085], ["La", 0.3227, 0.7997, 0.5308], ["La", 0.3549, 0.6758, 0.9287], ["La", 0.458, 0.9726, 0.9736], ["La", 0.425, 0.4928, 0.7622], ["N", 0.9785, 0.8552, 0.9569], ["O", 0.3393, 0.3178, 0.7706], ["O", 0.6771, 0.7869, 0.4812], ["O", 0.1795, 0.7746, 0.5688], ["La", 0.3833, 0.2731, 0.7081], ["La", 0.4766, 0.5291, 0.5642], ["O", 0.7104, 0.7232, 0.7021], ["N", 0.3646, 0.9792, 0.6217], ["O", 0.2966, 0.9726, 0.9497], ["La", 0.2668, 0.2953, 0.6235], ["O", 0.8962, 0.8558, 0.4527], ["O", 0.4683, 0.8082, 0.9525], ["N", 0.6626, 0.6408, 0.9654], ["O", 0.3945, 0.2203, 0.5353], ["La", 0.952, 0.3122, 0.8634], ["La", 0.9683, 0.7977, 0.7781], ["O", 0.054, 0.537, 0.4718], ["N", 0.5519, 0.8895, 0.8578], ["O", 0.0716, 0.642, 0.8863], ["N", 0.058, 0.9949, 0.8924], ["La", 0.4712, 0.8308, 0.6112], ["O", 0.0576, 0.2507, 0.7599], ["La", 0.6884, 0.5708, 0.7944], ["La", 0.4253, 0.059, 0.5614], ["La", 0.7091, 0.2791, 0.5567], ["La", 0.761, 0.7138, 0.5402], ["La", 0.5222, 0.69, 0.4788], ["N", 0.7926, 0.4932, 0.7522], ["O", 0.5842, 0.5542, 0.45], ["La", 0.1856, 0.9887, 0.587], ["N", 0.1903, 0.2026, 0.4789], ["O", 0.6542, 0.336, 0.4992], ["O", 0.5899, 0.4186, 0.7859], ["La", 0.8093, 0.2174, 0.6591], ["O", 0.1057, 0.7486, 0.8059], ["O", 0.2157, 0.6124, 0.6518], ["O", 0.0633, 0.7495, 0.7274], ["La", 0.9956, 0.7093, 0.4776], ["N", 0.6608, 0.3384, 0.9034], ["La", 0.6651, 0.3914, 0.7206], ["La", 0.2078, 0.6512, 0.8421], ["O", 0.9238, 0.446, 0.909], ["O", 0.8997, 0.1439, 0.529], ["O", 0.8655, 0.3698, 0.5759], ["La", 0.0079, 0.7695, 0.5844], ["La", 0.9833, 0.2224, 0.5814], ["N", 0.2706, 0.984, 0.5338], ["La", 0.2256, 0.0267, 0.479], ["N", 0.0489, 0.3097, 0.5301], ["O", 0.8367, 0.2649, 0.8218], ["La", 0.8109, 0.7976, 0.9531], ["N", 0.4521, 0.5746, 0.8943], ["O", 0.5802, 0.3788, 0.5738], ["La", 0.2881, 0.3055, 0.9645], ["La", 0.5447, 0.7731, 0.7226], ["N", 0.2224, 0.3317, 0.6829], ["La", 0.6075, 0.952, 0.508], ["La", 0.9507, 0.055, 0.9422], ["La", 0.1544, 0.369, 0.7907], ["La", 0.5015, 0.234, 0.9075], ["La", 0.9984, 0.4786, 0.5322], ["N", 0.286, 0.7869, 0.8848], ["N", 0.2493, 0.4797, 0.942], ["O", 0.8524, 0.5986, 0.5025], ["O", 0.5883, 0.9627, 0.7088], ["O", 0.2392, 0.9331, 0.7631], ["La", 0.5613, 0.3471, 0.6335], ["O", 0.502, 0.7077, 0.6656], ["O", 0.5294, 0.5262, 0.6241], ["O", 0.1802, 0.7192, 0.4758], ["La", 0.4119, 0.9294, 0.8885], ["N", 0.9129, 0.826, 0.6471], ["O", 0.0388, 0.0232, 0.476], ["O", 0.1726, 0.1852, 0.5845], ["La", 0.7165, 0.032, 0.5895], ["O", 0.9175, 0.2337, 0.9651], ["O", 0.4615, 0.2734, 0.9661], ["N", 0.1363, 0.1561, 0.9662], ["O", 0.3689, 0.8411, 0.7148], ["N", 0.3191, 0.0698, 0.8446], ["La", 0.9973, 0.2189, 0.4837], ["O", 0.6194, 0.6034, 0.5235], ["O", 0.4976, 0.0691, 0.4749], ["O", 0.0871, 0.2071, 0.8542], ["La", 0.1922, 0.9128, 0.8174], ["La", 0.9212, 0.9693, 0.5235], ["O", 0.8464, 0.7062, 0.8145], ["O", 0.8086, 0.7093, 0.8997], ["La", 0.901, 0.3467, 0.7672], ["La", 0.3936, 0.5676, 0.6656], ["N", 0.7775, 0.9837, 0.8478], ["O", 0.6697, 0.2096, 0.6141], ["N", 0.4875, 0.888, 0.5468], ["La", 0.6268, 0.5595, 0.897], ["N", 0.8127, 0.0475, 0.6844], ["La", 0.8047, 0.3326, 0.9372], ["La", 0.6996, 0.1161, 0.7305], ["O", 0.121, 0.0768, 0.6745], ["La", 0.4981, 0.2403, 0.4906], ["La", 0.2267, 0.2949, 0.5322], ["O", 0.6034, 0.2161, 0.6909], ["La", 0.4151, 0.9853, 0.7518], ["O", 0.8678, 0.1068, 0.6101]]}, "definitions": "The barrier for holes is the channel's valence edge less the insulator's, and that for electrons is the insulator's conduction edge less the channel's. By our own rule, the glass's valence edge passes over one filled level for every 20 anions, which in oxides usually puts it 0.2 to 0.7 eV under the highest, and with nitrogen can put it further. Its conduction edge passes over up to as many empty levels that are spread over fewer than ten atoms.", "notes_on_the_results": {"caveats": ["The channel has next to no gap in this calculation, and any that the real one has would lower the barrier for electrons."]}, "run_times": ["r²SCAN and HSE06 on the channel's crystal in our DFT code (8 atoms): 59 s on 16 vCPUs (AMD EPYC).", "melt, quench and vibrations of the glass with PET-MAD, 6 runs (92 atoms): 809 to 1,671 s each on 4 vCPUs (AMD EPYC, Intel Xeon).", "r²SCAN relaxation of the glass in our DFT code, 6 runs (92 atoms): 412 to 1,314 s each on 16 vCPUs (AMD EPYC).", "levels of the glass in our DFT code, once with HSE06 and twice with dielectric-dependent PBE0, 6 runs (92 atoms): 327 to 481 s each on 16 vCPUs (AMD EPYC).", "melt and quench of the insulator on the channel with PET-MAD, 10 runs (262 atoms): 718 to 1,520 s each on 16 vCPUs (AMD EPYC, Intel Xeon).", "r²SCAN relaxation of the stack in our DFT code, 10 runs (262 atoms): 1,442 to 2,694 s each on 16 vCPUs (Intel Xeon)."]}